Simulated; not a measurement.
{"formula": "ScCoH3", "space_group": "Cmcm", "property": "magnetic ordering temperature, exchange couplings and magnons", "method": {"name": "r²SCAN linear response, with a classical Monte Carlo", "program": "The DFT code and UppASD 6.0.2"}, "notes": ["The spins are turned slightly, with all the electrons free to relax, and the energy is mapped on E = −Σ J e·e over pairs of unit vectors, so a positive J favours parallel spins.", "The Curie–Weiss temperature is much rougher than an ordering temperature, and can have the wrong sign where couplings compete.", "A coupling's neighbours are the number of such pairs that an atom of its first site has, on average.", "With the same couplings, quantum spins S would have mean-field and Curie–Weiss temperatures (S + 1)/S times as large as these classical ones.", "The remaining notes are on the crystal's structure and ground state.", "r²SCAN can choose the wrong magnetic order, or give one to a crystal that really has none."], "caution": "Some of these results are doubtful; see the notes after them.", "structure": {"cell": {"a": 3.481, "b": 10.449, "c": 4.286}, "sites": [["Sc", "4c", 0, 0.1288, 0.25], ["Co", "4c", 0, 0.4198, 0.25], ["H", "4c", 0, 0.9237, 0.25], ["H", "8f", 0, 0.3141, 0.5041]], "relaxed_in": "r²SCAN", "starting_structure": "a calculated one, made by putting other elements into a structure from the Materials Project or the Crystallography Open Database and relaxing it with the learned potential PET-OMat"}, "values": {"neel_temperature_K": 288, "mean_field_temperature_K": 623, "curie_weiss_temperature_K": -643, "model_keeps_the_order": true, "magnon_bandwidth_meV": 461, "fastest_magnon_speed_km_per_s": 220, "slowest_magnon_speed_km_per_s": 8.7, "mean_spins_with_what_they_induce_μB": {"Co": 0.75}, "chief_couplings": [{"pair": "Co–Co", "distance_Å": 2.72, "neighbours": 2, "spins": "opposed", "J_meV": -31.0}, {"pair": "Co–Co", "distance_Å": 3.48, "neighbours": 2, "spins": "opposed", "J_meV": -42.3}, {"pair": "Co–Co", "distance_Å": 4.42, "neighbours": 2, "spins": "parallel", "J_meV": -0.7}, {"pair": "Co–Co", "distance_Å": 4.42, "neighbours": 2, "spins": "parallel", "J_meV": -0.3}, {"pair": "Co–Co", "distance_Å": 4.5, "neighbours": 4, "spins": "half opposed", "J_meV": -1.6}, {"pair": "Co–Co", "distance_Å": 5.51, "neighbours": 2, "spins": "parallel", "J_meV": -2.1}, {"pair": "Co–Co", "distance_Å": 5.51, "neighbours": 2, "spins": "opposed", "J_meV": -1.3}, {"pair": "Co–Co", "distance_Å": 5.51, "neighbours": 4, "spins": "opposed", "J_meV": -0.6}, {"pair": "Co–Co", "distance_Å": 6.96, "neighbours": 2, "spins": "parallel", "J_meV": 5.5}]}, "ground_state": {"method": "r²SCAN", "program": "dft", "energy_above_hull_meV_per_atom": 0, "magnetic_order": "antiferromagnetic"}, "notes_on_the_results": {"notes": ["In this calculation it is an insulator, with a gap of 0.25 eV. That is judged on a k-mesh, between whose points so narrow a gap may close.", "All of one atom's couplings add up to: Co +160 meV. In such a sum each counts as positive where it favours this order. The model fades them out between 7 and 14 Å, and each sum is of the faded ones, though the chief couplings are given whole. In the model, parallel spins lie 164 meV per spin above this order, with the structure held.", "In the model this order is stable against every small turn, so no spiral, canting or other order lies lower.", "In one direction its order has next to no stiffness, since its layers or chains are hardly coupled or since couplings cancel, and a lone layer or chain of such spins never quite orders. So the Monte Carlo's figure is only an estimate: the temperature at which the order spreads across the finite sample that was simulated, or across one of its layers. Whether and where the real crystal orders would depend on its anisotropy and on quantum fluctuations, which are left out.", "The magnons are from linear spin-wave theory without anisotropy. The highest magnons lie above this calculation's gap of about 0.25 eV, though the theory assumes that they lie far below the electrons' own excitations. So their bandwidth may be far too high.", "The response is on a k-mesh of 192 points, with a smearing of 0.05 eV.", "The remaining notes are on the crystal's structure and ground state.", "Calculated moments can open a gap as narrow as this crystal's in one that is really a metal, as r²SCAN's do in TaSe₂, though a real gap may also be wider."]}, "run_times": {"this_property": ["r²SCAN single point (20 atoms, 96 k-points, spin-polarised, light settings): 8 s on 16 vCPUs (Intel Xeon).", "r²SCAN single point with exchange couplings (20 atoms, 192 k-points, spin-polarised): 1.7 min on 16 vCPUs (Intel Xeon).", "UppASD, classical Heisenberg Monte Carlo temperature scan with the model's ground state and spin waves (4 spins and 608 couplings per cell, supercells of some thousands of spins): 5.8 min on 2 vCPUs (AMD EPYC).", "Together these used 41 vCPU-minutes."]}}